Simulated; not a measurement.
{"formula": "YInTe3", "space_group": "Ama2", "property": "phonon spectrum", "method": {"name": "harmonic phonons by finite displacements in r²SCAN+rVV10", "program": "Our DFT code for the forces and phonopy 4.13 for the interpolation, with our own scripts for the force constants and sums", "known_error": "In our tests of r²SCAN, 11 of 136 crystals with a measured structure had an imaginary mode, and in 7 crystals whose lowest mode was at 20i to 73i cm⁻¹, VASP's lay within 9 cm⁻¹ of it."}, "notes": ["The force constants are from frozen waves at 9 distinct wavevectors, on a superlattice that is at least 14 Å across.", "The LO–TO splitting is from Born charges and ε∞ found by perturbation theory in our DFT code with r²SCAN.", "The optical frequencies at Γ are without the shift of the longitudinal modes.", "The zone's boundary is listed only where a wave doubles the cell.", "The dispersion's lines are in the reciprocal axes of the conventional cell, and run from Γ up to the wave that doubles the primitive cell. A point with * is interpolated, which is least sure for the lowest branches, and can make a real mode imaginary. At ζ = 0 the longitudinal modes have their shift for that direction.", "A negative frequency is an imaginary one.", "Wavevectors q are in the reciprocal axes of the conventional cell. After ≡ comes the shortest equivalent one.", "The values leave out spin–orbit coupling.", "The remaining notes are on the crystal's structure and ground state.", "Without spin–orbit coupling, a narrow gap in r²SCAN+rVV10 of a compound of Sb, Te, Hg or Tl can be too wide as well as too narrow.", "With spin–orbit coupling a gap in r²SCAN+rVV10 is usually too narrow, so it needn't be nearer the real one than the gap without."], "caution": "Some of these results are doubtful; see the notes after them.", "values": {"has_imaginary_modes": true, "most_imaginary_frequency_cm-1": -9, "most_imaginary_at": "q = (0, 0, 1) ≡ (0, 1, 0)", "highest_frequency_cm-1": 201, "optical_frequencies_at_gamma_cm-1": [27, 31, 39, 42, 43, 45, 50, 71, 74, 84, 85, 101, 111, 115, 126, 137, 138, 142, 148, 149, 153, 158, 158, 183, 186, 187, 189], "highest_longitudinal_frequency_at_gamma_cm-1": 201, "frequencies_at_zone_boundary_cm-1": {"q = (0, 0, 1) ≡ (0, 1, 0)": [-9, 18, 20, 21, 32, 34, 39, 45, 47, 50, 69, 76, 84, 85, 100, 110, 116, 127, 137, 137, 143, 147, 149, 153, 157, 160, 185, 187, 188, 201], "q = (0, 1/2, 1/2)": [26, 26, 28, 31, 37, 39, 42, 45, 48, 50, 77, 78, 85, 85, 100, 101, 127, 128, 138, 138, 144, 146, 149, 152, 160, 163, 179, 180, 194, 198], "q = (1/2, 1/2, 1/2)": [34, 34, 41, 43, 45, 47, 55, 56, 67, 67, 76, 77, 98, 98, 110, 111, 119, 120, 136, 137, 146, 146, 151, 152, 165, 165, 172, 173, 188, 188], "q = (1/2, 0, 1) ≡ (1/2, 1, 0)": [39, 39, 43, 43, 52, 52, 58, 58, 68, 68, 75, 75, 101, 101, 106, 106, 127, 127, 139, 139, 144, 144, 146, 146, 167, 167, 177, 177, 183, 183], "q = (1/2, 0, 0)": [39, 39, 45, 45, 52, 52, 58, 58, 67, 67, 76, 76, 100, 100, 106, 106, 127, 127, 139, 139, 143, 143, 146, 146, 168, 168, 176, 176, 184, 184]}, "dispersion_cm-1": {"(ζ, 0, 0)": {"ζ = 0": [0, 0, 0, 27, 31, 39, 42, 43, 45, 50, 71, 74, 84, 85, 101, 111, 115, 126, 137, 142, 145, 148, 153, 158, 158, 181, 183, 186, 187, 189], "ζ = 1/4": [27, 32, 34, 40, 43, 44, 53, 57, 60, 62, 75, 78, 90, 90, 103, 112, 115, 125, 138, 139, 144, 148, 155, 156, 162, 174, 176, 181, 184, 184], "ζ = 1/2": [39, 39, 45, 45, 52, 52, 58, 58, 67, 67, 76, 76, 100, 100, 106, 106, 127, 127, 139, 139, 143, 143, 146, 146, 168, 168, 176, 176, 184, 184]}, "(0, ζ, 0)": {"ζ = 0": [0, 0, 0, 27, 31, 39, 42, 43, 45, 50, 72, 74, 84, 85, 101, 111, 115, 126, 137, 137, 142, 148, 149, 153, 158, 158, 186, 187, 187, 201], "ζ = 1/2*": [-7, 10, 12, 25, 31, 36, 40, 44, 46, 50, 70, 75, 84, 85, 101, 111, 116, 127, 137, 137, 142, 148, 149, 153, 157, 159, 185, 187, 188, 201], "ζ = 1": [-9, 18, 20, 21, 32, 34, 39, 45, 47, 50, 69, 76, 84, 85, 100, 110, 116, 127, 137, 137, 143, 147, 149, 153, 157, 160, 185, 187, 188, 201]}, "(0, 0, ζ)": {"ζ = 0": [0, 0, 0, 27, 31, 39, 42, 43, 45, 50, 71, 74, 84, 85, 102, 115, 115, 126, 137, 137, 142, 149, 151, 153, 158, 175, 183, 187, 189, 200], "ζ = 1/2*": [26, 26, 28, 31, 36, 39, 42, 45, 48, 50, 76, 79, 85, 85, 100, 102, 127, 128, 138, 138, 144, 146, 149, 152, 161, 162, 179, 180, 194, 198], "ζ = 1": [-9, 18, 20, 21, 32, 34, 39, 45, 47, 50, 69, 76, 84, 85, 100, 110, 116, 127, 137, 137, 143, 147, 149, 153, 157, 160, 185, 187, 188, 201]}}, "density_of_states": {"bin_width_cm-1": 20, "percent_of_modes": [1, 11, 17, 10, 7, 9, 10, 15, 11, 8, 0], "percent_imaginary": "<0.1"}, "mean_frequency_cm-1": null, "zero_point_energy_meV_per_atom": null, "vibrational_entropy_J_per_K_mol_atoms": null, "isochoric_heat_capacity_J_per_K_mol_atoms": null}, "structure": {"cell": {"a": 4.418, "b": 23.582, "c": 7.241}, "sites": [["Y", "4b", 0.25, 0.1684, 0], ["In", "4b", 0.25, 0.3759, 0.0702], ["Te", "4b", 0.25, 0.0679, 0.7297], ["Te", "4b", 0.25, 0.2709, 0.2661], ["Te", "4b", 0.25, 0.3966, 0.6966]], "relaxed_in": "r²SCAN+rVV10", "starting_structure": "a calculated one from the Alexandria database"}, "ground_state": {"method": "r²SCAN+rVV10", "program": "our DFT code", "energy_above_hull_meV_per_atom": 41, "magnetic_order": "none"}, "notes_on_the_results": {"notes": ["There are imaginary modes at 1 of the 9 wavevectors that were calculated. The lowest calculated mode is 9i cm⁻¹ at the zone-boundary point q = (0, 0, 1) ≡ (0, 1, 0). It has 65% of its kinetic energy on Te, 19% on In and 15% on Y, and moves the atoms mostly along c. So the crystal would probably distort at 0 K, unless zero-point motion prevents it. Heat can make such a structure stable, which harmonic phonons can't show.", "The sums over the modes don't count as values, since they need every mode to be real. With every imaginary mode taken as a real one of the same size, the sums over the zone give a mean frequency of 105 cm⁻¹, a zero-point energy of 19.6 meV per atom, and at 298 K an entropy of 46.2 and a heat capacity of 24.3 J/(K·mol of atoms). The lowest gap in the spectrum runs from 128 to 136 cm⁻¹."]}, "run_times": {"this_property": ["Our DFT code, r²SCAN+rVV10 single point (10 atoms, 96 k-points): 35 s on 4 vCPUs (AMD EPYC).", "Our DFT code, r²SCAN+rVV10 single point, 112 runs: from 12 s (10 atoms, 96 k-points) to 2.8 min (40 atoms, 24 k-points) on 16 vCPUs, summing to 84 min.", "Our DFT code, r²SCAN DFPT permittivity and Born charges with their ground state (10 atoms, 60 k-points, further k-points of its own for the field's response): 7.8 min on 4 vCPUs (Intel Xeon Platinum 8488C).", "phonopy, phonon spectrum and thermal properties from given force constants (10 atoms): 3 s on 4 vCPUs (AMD EPYC).", "phonopy, phonon density of states from given force constants (10 atoms): 2 s on 4 vCPUs (AMD EPYC).", "phonopy, phonon dispersion from given force constants (10 atoms): 2 s on 4 vCPUs (AMD EPYC).", "Together these used 23 vCPU-hours."]}}